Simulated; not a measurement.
{"formula": "KSbSe2", "space_group": "P-1", "property": "the gap in a hybrid that is tuned to an exact condition in this crystal", "method": {"name": "an optimally tuned hybrid, starting from the crystal as relaxed in r²SCAN+rVV10", "program": "Our DFT code; Quantum ESPRESSO 7.5 and the patched development version 8.0dev_s227 for the tuning; Wannier90 4.0.3", "run_in": "an optimally tuned hybrid with spin–orbit coupling", "in_general": "It is a PBE-based variant of Wing et al.'s hybrid (arXiv:2012.03278). Exact exchange has a share 1/ε∞ at long range. At short range it is tuned until removing an electron from a valence Wannier function costs its level's depth. Elements beyond Ni bring spin–orbit coupling. On 16 simple solids' measured cells, ours missed measured gaps by 0.13 eV on average, 0.4 at worst, allowing for omitted zero-point motion. Quantum ESPRESSO gives the energies, Wannier90 the function, pydefect the images' term and our DFT code the bands. Our own scripts find the share and the function's level and spread, and take spin–orbit coupling and off-mesh edges from a simpler hybrid.", "caveats": ["With r²SCAN's permittivity in place of a hybrid's, this version's gaps lay 0.1 eV under the published method's on average in 16 solids, and 0.3 eV under at most."]}, "notes": ["The crystal as relaxed in r²SCAN+rVV10 was calculated, with no atom moved, in a hybrid based on PBE whose share of exact exchange changes smoothly with the distance between electrons, from one value to another, and is half-way at 1.3 Å. That distance, set by a range parameter of 0.2 per bohr, is held fixed. Quantum ESPRESSO and Wannier90 tuned the share, and our DFT code gave the bands.", "The share at short range was tuned on a Wannier function of the topmost isolated valence bands (6 per formula unit), the one whose mean level was highest in a first trial. Its centre is at Se, and its spread is 2.48 Å²."], "caution": "Some of these results are doubtful; see the notes after them.", "structure": {"cell": {"a": 6.435, "b": 6.435, "c": 12.427, "alpha": 99.34, "beta": 99.13, "gamma": 103.32}, "sites": [["K", "2i", 0.063, 0.3236, 0.1538], ["K", "2i", 0.4125, 0.7244, 0.5868], ["Sb", "2i", 0.0772, 0.1989, 0.65], ["Sb", "2i", 0.4897, 0.7742, 0.087], ["Se", "2i", 0.0681, 0.216, 0.4066], ["Se", "2i", 0.1009, 0.2142, 0.8796], ["Se", "2i", 0.4757, 0.8155, 0.8628], ["Se", "2i", 0.493, 0.2524, 0.6753]], "relaxed_in": "r²SCAN+rVV10", "starting_structure": "a measured one from the Crystallography Open Database"}, "values": {"band_gap_by_the_optimally_tuned_hybrid_in_eV": 2.41, "excess_of_the_least_direct_gap_over_the_band_gap_by_the_optimally_tuned_hybrid_in_eV": 0.03, "tuned_share_of_exact_exchange_at_short_range_in_%": 29.9, "spread_of_the_Wannier_function_that_it's_tuned_on_in_Å²": 2.48}, "notes_on_the_results": {"notes": ["At long range the share is 15.1%, the inverse of the electronic permittivity, which by perturbation theory in r²SCAN is 6.62, the mean of the principal values 5.38, 5.49 and 9.00. One share is a rough description of screening that differs so much by direction.", "In exact theory, taking an electron out of the highest filled level costs just that level's depth. A solid's bands are too spread out to show whether a hybrid obeys this, so it is asked of the function. In a cell of 48 atoms, with 0.28 eV added for the hole's periodic images, taking the electron out cost 0.07 eV more than the depth at a share of 26%, and within 0.01 eV of the depth at a share of 30%. A straight line through those gives the tuned share, 29.9%. An error of a tenth in the images' term would move that by 1.5 points.", "Band gap in the tuned hybrid, with spin–orbit coupling: 2.41 eV, indirect, from the zone-boundary point k = (0.5, −0.5, 0) to a point near k = (−0.48, 0.17, 0.29). The least direct gap is 2.43 eV, at a point near k = (−0.48, 0.46, 0.1). Without the coupling the band gap is 2.45 eV. The change that the coupling makes was found on a coarser k-mesh. Here k is in the reciprocal axes of the conventional cell."]}, "run_times": {"this_calculation": ["Our DFT code, r²SCAN DFPT permittivity and Born charges with their ground state (16 atoms, 36 k-points, further k-points of its own for the field's response): 8.1 min on 4 vCPUs (Intel Xeon Platinum 8259CL).", "pydefect, image-charge correction: 2 s on 4 vCPUs (Intel Xeon).", "Our DFT code, PBE-based global hybrid single point with band energies (16 atoms, 24 k-points, bands at 9 k-points): 6.0 min on 32 vCPUs (Intel Xeon).", "Our DFT code, PBE-based global hybrid single point with band energies (16 atoms, 12 k-points, bands at 11 k-points): 8.4 min on 16 vCPUs (Intel Xeon).", "Our DFT code, range-separated hybrid single point (16 atoms, 24 k-points): 2.3 min on 32 vCPUs (AMD EPYC).", "Our DFT code, range-separated hybrid single point (16 atoms, 12 k-points): 2.3 min on 16 vCPUs (AMD EPYC).", "Our DFT code, r²SCAN+SOC single point with band energies (16 atoms, 18 k-points, with a search for the band edges over many further k-points): 32 s on 16 vCPUs (AMD EPYC).", "Our DFT code, PBE-based global hybrid+SOC single point with band energies (16 atoms, 12 k-points, bands at 5 k-points): 19 min on 32 vCPUs (AMD EPYC)."]}}